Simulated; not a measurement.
{"formula": "Fe2(SO4)3", "space_group": "R-3", "property": "magnetic ground state among collinear orders", "method": {"name": "r²SCAN+U (U = 2.5 eV on Fe)", "program": "dft", "known_error": "On oxides and halides with a U in our tests, it told rightly whether a magnet has a net moment or is an antiferromagnet in 158 of 184, missed measured ordered moments by 0.3 μB on average, and gave an order to 10 of 11 that really have none. Its competing phases and elements may have used one too. Put on one zero, their energies agreed within 0.13 meV per atom in nine of ten, but about one magnetic run in fifty ended in another state."}, "notes": ["The moments are spins alone, and a site's is that within a sphere whose radius is about 0.4 of its atom's shortest bond.", "A label such as Fe1 counts that element's sites, in the structure's order.", "In our tests on oxides, the gap in r²SCAN with a U missed measured ones by 0.5 eV on average, and was about as often too wide as too narrow."], "caution": "Some of these results are doubtful; see the notes after them.", "values": {"magnetic_order": "ferrimagnetic", "kind_of_order_is_decided_in_this_method": true, "net_moment_μB_per_formula_unit": 0.0, "site_moments_μB": {"Fe1": 4.08, "Fe2": -4.07, "O1": 0.05, "O2": 0.06, "O3": -0.06, "O4": -0.05}, "list_of_orders": [{"order": "the ground state's order (spins opposed in all of the Fe1–Fe2 pairs at 4.60 Å, none of the Fe2–Fe2 pairs at 4.82 Å and none of the Fe1–Fe1 pairs at 4.87 Å)", "energy_meV_per_magnetic_atom": -18.1}, {"order": "spins opposed in none of the Fe1–Fe2 pairs at 4.60 Å, all of the Fe2–Fe2 pairs at 4.82 Å and all of the Fe1–Fe1 pairs at 4.87 Å", "energy_meV_per_magnetic_atom": -18.0}, {"order": "spins opposed in none of the Fe1–Fe2 pairs at 4.60 Å, 2/3 of the Fe2–Fe2 pairs at 4.82 Å and 2/3 of the Fe1–Fe1 pairs at 4.87 Å", "energy_meV_per_magnetic_atom": -13.5}, {"order": "parallel spins", "energy_meV_per_magnetic_atom": 0}]}, "structure": {"cell": {"a": 8.248, "c": 22.404}, "sites": [["Fe", "6c", 0, 0, 0.1443], ["Fe", "6c", 0, 0, 0.3498], ["S", "18f", 0.0027, 0.2904, 0.7493], ["O", "18f", 0.0113, 0.8051, 0.1939], ["O", "18f", 0.0335, 0.2069, 0.0899], ["O", "18f", 0.083, 0.2258, 0.7023], ["O", "18f", 0.0829, 0.2294, 0.3995]], "relaxed_in": "r²SCAN+U (U = 2.5 eV on Fe)", "starting_structure": "a measured one from the Crystallography Open Database"}, "ground_state": {"method": "r²SCAN+U", "program": "dft", "energy_above_hull_meV_per_atom": 0}, "notes_on_the_results": {"notes": ["By their coarse meshes of k-points, the list's energies can be several meV off.", "Its opposed Fe moments are equal, as in an antiferromagnet, and it counts as ferrimagnetic only because no symmetry relates their sites. Spins are opposed in all of the Fe1–Fe2 pairs at 4.60 Å and in none of the Fe2–Fe2 pairs at 4.82 Å.", "This is the lowest state found from 19 collinear starts. The list's distances and energies, per Fe, are from rougher runs with fewer k-points, on the structure relaxed from parallel spins. With the full k-points, and relaxed only where that promised a gain, this state lies 18.1 meV per Fe below parallel spins. Relaxing this order promised next to no gain, so its structure is the one to which the parallel start relaxed. The list leaves out further states, from −13.3 up."]}}